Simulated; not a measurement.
{"property": "the formation energy and dipole of a step, from a vicinal face", "crystal": "fcc Ir", "terrace": "(111)", "step": "the A step (close-packed, with a square microfacet)", "vicinal_face": "(557)", "PBEsol_sizes_ang": {"terraces' width": 13.31, "step's period": 2.71, "step's height": 2.21}, "series": ["The A step (close-packed, with a square microfacet) on Ir(111), by the terraces' width", "The A step (close-packed, with a square microfacet) between (111) terraces, on the (557) faces of fcc crystals, by the crystal"], "method": "Plane-wave PAW DFT in VASP 6.6.1, in r²SCAN+rVV10, PBEsol, RPBE and LDA, with the dataset Ir (made for PBE), a cutoff of 400 eV and 0.3 eV of first-order Methfessel–Paxton smearing, from which the energies are extrapolated to none. In rVV10, b is 11.95. PBEsol relaxed the atoms, keeping their symmetry, until no force passed 0.007 eV/Å, with rough real-space projectors and 24 k-points in the whole zone. Each method's energy is a single point on that structure, stretched to the method's own bulk lattice, on 112 k-points in PBEsol and as dense a mesh in the others. Each slab's energy includes a small correction for the truncation of its Ewald sum. The runs have no spin. There is no spin–orbit, zero-point or thermal term. No reconstruction was tried, though some real faces and edges have one.", "definitions": "A vicinal face is a regular staircase of terraces and steps, each one layer high. The step's energy is the face's energy less that of its terraces, for each period or length of step, so it includes the steps' interaction at this spacing. The terraces' part is read from a straight line through the energies of relaxed flat slabs of 4 to 12 layers, whose single points have 1681 k-points, at as many Ir atoms for the area projected on the terrace. That fit, and the mean that gives the terrace's work function, weight the thicker slabs more. The dipole is the fall in the work function from the flat terrace's, times the face's area for each period of step and the vacuum's permittivity, and is positive with its positive end outward. Each slab was cut from the bulk crystal with a centre of inversion, so that its two faces are alike, and no atom is held. Lengths are in Å, and atoms are listed from the outermost in. Neighbours are those within 3.25 Å as cut. An atom's move and the mean change in its distances to them are from the slab as cut. Its d centre is the mean energy of its filled d states, relative to the Fermi level.", "known_errors": "This method missed our check against 13 measured step energies, some of which are free energies at high temperature. r²SCAN+rVV10's median error was 17% (PBEsol 11%, LDA 14%, RPBE 41%), within our mark of 20%, but only 61% of clearly different pairs came in the right order, where we asked for 80%. Its eight values on Cu, Ag, Pt and Pb were all within 20%, and two on TiN(100) within 31%. On Nb(110) it was five times the measured value, whose surface probably held oxygen. Its dipoles were 28% under the measured one on Cu(111), and 76% under on Pt(111). In PBEsol tests, steps' energies on Cu(111), Cu(100), Ru(0001), Mo(110) and Ir(111) stayed within ±1.5% in slabs 16 to 24 Å thick. Al's were up to 17% higher at 18 Å than at 24 Å with a denser k-mesh and wider smearing, and their dipoles were up to 3.5 times as large, or of the other sign. From 24 to 36 Å, four of Al's then stayed within ±3%, though their dipoles still moved by 10 to 28%. One on Ir(110) varied by ±9% from 18 to 30 Å, one on Pb(100) by ±10% from 18 to 24 Å, and one on Pb(111) by ±13% from 18 to 36 Å. On wide terraces of Cu and Ag, a k-mesh 1.7 times as dense each way moved them by 1 to 3%. Relaxing in each method moved those on Cu, Ru, Mo and TiN(100) by at most 0.5%. None of 13 steps found a lower structure when shaken in a cell twice as long.", "step_energy_meV_per_period": {"r²SCAN+rVV10": 736, "PBEsol": 728, "RPBE": 597, "LDA": 750}, "step_energy_meV_per_ang": {"r²SCAN+rVV10": 270.3, "PBEsol": 268.5, "RPBE": 217.2, "LDA": 277.2}, "agreement": "The methods agree on its sign, and their range is 22% of their mean.", "changes_in_PBEsol's_energy_per_period_in_numerical_checks": {"a slab about 13 Å thick in place of 18": "+25 meV (3%)", "a k-mesh about 1.25 times as coarse each way": "+0 meV (0%)", "the two flat slabs of the nearest thicknesses in place of the line through all": "+4 meV (1%)"}, "trial_with_spin": "In r²SCAN+rVV10, on the relaxation's k-mesh and begun with 1 μB on each transition-metal atom, the thinner slab kept no moment over 0.05 μB.", "vicinal_face's_surface_energy_J_per_m2": {"r²SCAN+rVV10": 3.162, "PBEsol": 2.95, "RPBE": 2.293, "LDA": 3.097}, "vicinal_face's_work_function_eV": {"r²SCAN+rVV10": 5.49, "PBEsol": 5.49, "RPBE": 5.22, "LDA": 5.72}, "step_dipole_debye_per_period": {"r²SCAN+rVV10": 0.139, "PBEsol": 0.134, "RPBE": 0.129, "LDA": 0.128}, "change_in_PBEsol's_dipole_on_the_thinner_slab": "+0.003 debye (2%)", "in_PBEsol": {"missing_neighbours_per_period_beyond_the_terraces'": 2.0, "estimate_from_the_terrace's_energy_and_square_roots_of_neighbour_counts_meV_per_period": 792, "fall_in_the_step's_energy_by_relaxation_meV_per_period": 142, "slab": {"face": "(557)", "atoms": {"Ir": 46}, "thickness_in_the_terrace's_layers": 8.1, "cell_ang": [[2.712, 0.0, 0.0], [1.356, 13.492, 0.0], [0.0, 0.0, 29.3]], "upper_face's_atoms_that_lack_neighbours": ["Ir at 3.39 11.54 23.19; 7 neighbours; moved by +0.00 -0.12 -0.14; bonds -2.2%; d centre -2.83 eV", "Ir at 2.03 9.32 22.85; 9 neighbours; moved by +0.00 -0.02 -0.09; bonds -1.2%; d centre -3.26 eV", "Ir at 3.39 7.02 22.48; 9 neighbours; moved by +0.00 +0.00 -0.08; bonds -0.7%; d centre -3.15 eV", "Ir at 2.03 4.70 22.10; 9 neighbours; moved by +0.00 +0.00 -0.07; bonds -0.6%; d centre -3.14 eV", "Ir at 0.68 2.39 21.72; 9 neighbours; moved by +0.00 +0.01 -0.07; bonds -0.8%; d centre -3.22 eV", "Ir at 2.03 0.10 21.45; 10 neighbours; moved by +0.00 +0.03 +0.05; bonds +0.1%; d centre -3.27 eV"]}}, "terrace's_surface_energy_J_per_m2": {"r²SCAN+rVV10": 2.881, "PBEsol": 2.668, "RPBE": 2.066, "LDA": 2.805}, "terrace's_work_function_eV": {"r²SCAN+rVV10": 5.63, "PBEsol": 5.63, "RPBE": 5.35, "LDA": 5.86}, "bulk_lattices_ang": {"r²SCAN+rVV10": {"a": 3.848}, "PBEsol": {"a": 3.835}, "RPBE": {"a": 3.888}, "LDA": {"a": 3.826}}, "run_times": ["r²SCAN+rVV10 fit of a bulk lattice, in VASP (1 atoms): 113 s on 16 vCPUs (AMD EPYC).", "PBEsol fit of a bulk lattice, in VASP (1 atoms): 34 s on 16 vCPUs (AMD EPYC).", "RPBE fit of a bulk lattice, in VASP (1 atoms): 33 s on 16 vCPUs (AMD EPYC).", "LDA fit of a bulk lattice, in VASP (1 atoms): 56 s on 16 vCPUs (AMD EPYC).", "PBEsol relaxation of a slab, in VASP, 2 runs (33 to 46 atoms): 689 to 859 s each on 32 vCPUs (AMD EPYC).", "r²SCAN+rVV10 single point of a slab, in VASP, 2 runs (33 to 46 atoms): 609 to 3,219 s each on 32 vCPUs (AMD EPYC, Intel Xeon).", "PBEsol relaxation of a slab, in VASP, 9 runs (4 to 12 atoms): 45 to 435 s each on 16 vCPUs (AMD EPYC, Intel Xeon).", "r²SCAN+rVV10 single point of a slab, in VASP, 9 runs (4 to 12 atoms): 92 to 1,298 s each on 16 vCPUs (AMD EPYC, Intel Xeon).", "PBEsol single point of a slab, in VASP, 4 runs (33 to 46 atoms): 289 to 1,771 s each on 32 vCPUs (AMD EPYC, Intel Xeon).", "PBEsol single point of a slab, in VASP, 13 runs (4 to 12 atoms): 43 to 343 s each on 16 vCPUs (AMD EPYC, Intel Xeon).", "RPBE single point of a slab, in VASP (46 atoms): 2,200 s on 32 vCPUs (AMD EPYC).", "RPBE single point of a slab, in VASP, 10 runs (4 to 12 atoms): 36 to 420 s each on 16 vCPUs (AMD EPYC, Intel Xeon).", "LDA single point of a slab, in VASP (46 atoms): 901 s on 32 vCPUs (Intel Xeon).", "LDA single point of a slab, in VASP, 14 runs (4 to 12 atoms): 27 to 483 s each on 16 vCPUs (AMD EPYC, Intel Xeon)."]}